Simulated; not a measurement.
{"formula": "CaRh3B2", "space_group": "P6/mmm", "property": "surface energy and work function", "of": {"face": "(0 0 0 1)", "terminations": ["CaB2, with 3 Rh at 1.46 Å beneath it as cut", "3 Rh, with CaB2 at 1.46 Å beneath it as cut"]}, "method": {"name": "r²SCAN on a slab", "program": "dft", "known_error": "In our r²SCAN tests, work functions were 0.2 eV too low on average and up to 0.7 (37 faces of 16 crystals), and five elements' mean surface energies within 21% of measurement; compounds' are untested."}, "notes": ["The surface stress is rough: in our test on one face of a metal, it went from 0.8 to 1.9 N/m with the mesh and the thickness.", "The cut breaks 22.4 Ca–Rh (3.14 Å), 22.4 Rh–B (2.17 Å), 11.2 Rh–Rh (2.91 Å) and 3.7 Ca–Ca (2.91 Å) bonds per nm², for the two new faces together.", "The slab's two sides differ, so its energy and stress are their means, and any pair of numbers is in the order of the terminations.", "The slab is bare and stoichiometric. A learned potential (PET-OMat) chose its cut and starting positions, from which r²SCAN relaxed it, with its middle held. A reconstruction may have been missed, and no other thickness was tried."], "values": {"mean_surface_energy_J_per_m2": 2.31, "work_function_eV": [1.84, 4.4], "mean_tensile_surface_stress_averaged_over_directions_N_per_m": -0.4, "outer_atoms_move_out_from_slab_middle_A": [{"Ca": 0.22, "B": -0.2}, {"Rh": -0.19}]}, "structure": {"cell": {"a": 5.56, "c": 2.914}, "sites": [["Ca", "1a", 0, 0, 0], ["Rh", "3g", 0.5, 0, 0.5], ["B", "2c", "1/3", "2/3", 0]], "relaxed_in": "r²SCAN", "starting_structure": "a measured one from the Crystallography Open Database", "slab": {"atoms": 30, "thickness_A": 14.6, "surface_cell": {"a": 5.56, "b": 5.56, "gamma": 120.0}}}, "ground_state": {"method": "r²SCAN", "program": "dft", "energy_above_hull_meV_per_atom": 0, "magnetic_order": "none"}, "notes_on_the_results": {"notes": ["Another cut of this face gives 2.07 J/m².", "Another cut of this face gives 2.18 J/m²."]}, "run_times": {"this_property": ["The learned potential PET-OMat, first guess at the structure, which DFT may not use (6 atoms): 8 s on 4 vCPUs (AMD EPYC).", "The learned potential PET-OMat, screening and relaxations of candidate slabs, 4 runs (at most 112 atoms): from 31 s (1 face) to 3.2 min (10 faces) on 16 vCPUs (AMD EPYC), summing to 5.1 min.", "r²SCAN relaxation in a fixed cell, 7 runs (cell with vacuum): from 17 s (18 atoms, 91 k-points, 5 steps) to 72 s (30 atoms, 52 k-points, 5 steps) on 16 vCPUs, summing to 4.5 min.", "r²SCAN single point, 9 runs: from 10 s (12 atoms, 1,380 k-points) to 3.5 min (60 atoms, 60 k-points, cell with vacuum) on 16 vCPUs, summing to 8.6 min.", "r²SCAN single point, 3 runs (6 atoms): from 12 s (2,300 k-points) to 39 s (2,660 k-points) on 4 vCPUs (Intel Xeon), summing to 77 s.", "Together these used 5.0 vCPU-hours.", "These runs were for 7 cuts of its faces together."]}}